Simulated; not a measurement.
{"formula": "ZrFe4B", "space_group": "P6/mmm", "property": "relaxed structure and formation energy", "method": {"name": "r²SCAN", "program": "dft", "known_error": "On magnetic metals in our tests, it missed measured formation enthalpies by 0.08 eV per atom and volumes by 2% on average. Its competing phases and elements may have used any of our builds. Put on one zero, their energies agreed within 0.13 meV per atom in nine of ten, but about one magnetic run in fifty ended in another state."}, "notes": ["A learned potential took the relaxation's first steps, and DFT finished it. No distortion of lower symmetry was looked for, except any that an order of spins or orbitals brings, so the crystal may be unstable against one.", "The hull is built from a list of measured and predicted phases of these elements, in the same method. Most of those were relaxed by a learned potential and then loosely by DFT, which in a few left the potential's cell as it was.", "In our tests the cohesive energies of 22 transition metals missed by 0.4 eV per atom on average, and a compound carries its elements' errors in proportion.", "The states at the Fermi level are averaged over about 0.1 eV.", "A label such as Zr1 counts that element's sites, in the structure's order.", "The formation energy is relative to ω-Zr (lower in r²SCAN than its usual form), ferromagnetic bcc Fe and α-rhombohedral B.", "Our list of phases has no other structure of this formula, so none was compared.", "r²SCAN puts the magnetic metals Cr, Fe and Co too low in energy beside many of their compounds, so one that has been made can seem unstable, most of all where that element is among its competing phases. In our tests, the formation energies of CoSb, Co₂P, Zr₂Co, HfCo₂, FeGe, FeSi and Cr₃Si lay about 0.1 to 0.2 eV per atom above measured ones, but those of Pt's alloys with Cr or Fe (CrPt₃, FePt, FePt₃ and Fe₃Pt) lay about as far below.", "r²SCAN can give a metal moments that are too large, or that the real one lacks, and can choose the wrong order."], "caution": "Some of these results are doubtful; see the notes after them.", "structure": {"cell": {"a": 4.924, "c": 7.02}, "sites": [["Zr", "1a", 0, 0, 0], ["Zr", "1b", 0, 0, 0.5], ["Fe", "2c", "1/3", "2/3", 0], ["Fe", "6i", 0.5, 0, 0.2843], ["B", "2d", "1/3", "2/3", 0.5]], "relaxed_in": "r²SCAN", "before_relaxation": {"source": "a calculated one from the Alexandria database", "space_group": "P6/mmm", "cell": {"a": 4.892, "c": 7.031}, "sites": [["Zr", "1a", 0, 0, 0], ["Zr", "1b", 0, 0, 0.5], ["Fe", "2c", "1/3", "2/3", 0], ["Fe", "6i", 0.5, 0, 0.2845], ["B", "2d", "1/3", "2/3", 0.5]]}}, "values": {"formation_energy_eV_per_atom": -0.182, "energy_above_hull_meV_per_atom": 140, "cohesive_energy_eV_per_atom": 5.27, "band_gap_eV": 0.0, "states_at_fermi_level_per_eV_per_atom": 0.53, "unenhanced_sommerfeld_coefficient_mJ_per_K2_per_mol_of_atoms": 1.24, "density_g_per_cm3": 7.33, "volume_Å3_per_atom": 12.28, "magnetic_order": "ferrimagnetic", "kind_of_order_is_decided_in_this_method": false, "net_moment_μB_per_formula_unit": 7.99, "dimensions_of_bonding": 3, "is_polar": false, "nearest_neighbours_Å": {"Fe–B": 2.08, "Fe–Fe": 2.45, "Zr–B": 2.84, "Zr–Fe": 2.84}, "neighbours": {"Zr1": "18 Fe (6 at 2.84 and 12 at 3.17 Å) and 2 Zr at 3.51 Å", "Zr2": "6 B at 2.84 Å, 12 Fe at 2.89 Å and 2 Zr at 3.51 Å", "Fe1": "9 Fe (6 at 2.45 and 3 at 2.84 Å) and 3 Zr at 2.84 Å", "Fe2": "2 B at 2.08 Å (86° apart), 6 Fe (2 at 2.45 and 4 at 2.46 Å) and 4 Zr (2 at 2.89 and 2 at 3.17 Å) [1 more Fe at 3.03 Å]", "B": "6 Fe at 2.08 Å and 3 Zr at 2.84 Å [BFe₆Zr₃ tricapped trigonal prism]"}, "lowest_mixture_of_other_formulas": [{"formula": "ZrFe5", "space_group": "F-43m", "share_of_atoms": 0.5, "formation_energy_eV_per_atom": -0.113, "structure_is_by_analogy": true}, {"formula": "ZrB2", "space_group": "P6/mmm", "share_of_atoms": 0.25, "formation_energy_eV_per_atom": -1.063, "structure_is_from": "the Materials Project"}, {"formula": "Fe", "share_of_atoms": 0.25}], "energy_above_that_mixture_meV_per_atom": 140}, "notes_on_the_results": {"notes": ["The magnetic order is undecided, since the lowest states are too close to rank with confidence."]}, "run_times": {"relaxation_and_ground_state": ["The learned potential PET-OMat, first guess at the structure, which DFT may not use (12 atoms): 8 s on 4 vCPUs (AMD EPYC).", "r²SCAN single point, 4 runs (12 atoms, spin-polarised): from 20 s to 49 s (both of those: 245 k-points, light settings) on 4 vCPUs (AMD EPYC), summing to 1.9 min.", "r²SCAN single point (12 atoms, 245 k-points, spin-polarised, light settings): 60 s on 16 vCPUs (AMD EPYC).", "r²SCAN relaxation, 5 runs (spin-polarised): from 14 s (12 atoms, 384 k-points, 6 steps) to 71 s (12 atoms, 384 k-points, 9 steps) on 16 vCPUs (AMD EPYC), summing to 2.5 min.", "r²SCAN single point, 20 runs (12 atoms, light settings): from 8 s (245 k-points) to 80 s (245 k-points, spin-polarised) on 4 vCPUs (AMD EPYC), summing to 8.9 min.", "r²SCAN single point, 15 runs (spin-polarised): from 9 s (24 atoms, 147 k-points, light settings) to 41 s (12 atoms, 245 k-points, light settings) on 16 vCPUs (AMD EPYC), summing to 4.6 min.", "r²SCAN single point with band energies (12 atoms, 800 k-points, bands at 146 k-points, spin-polarised): 15 s on 16 vCPUs (AMD EPYC).", "Together these used 2.9 vCPU-hours."]}}